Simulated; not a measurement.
{"material": "AlN with Zn on 8.33% of the cation sites and Zr on 8.33% of the cation sites, as a (0001) film at +2% biaxial strain", "series": ["AlN with 4 X on cation sites and 4 Zr on cation sites, in a cell of 48 formula units, as a film at +2% strain: the element X changes", "AlN with 4 Zn on cation sites and 4 X on cation sites, in a cell of 48 formula units, as a film at +2% strain: the element X changes", "AlN with 4 Zn on cation sites and 4 Zr on cation sites, in a cell of 48 formula units, as a film: the strain changes", "AlN with n Zn on cation sites and n Zr on cation sites, in a cell of 48 formula units, as a film at +2% strain: the number n changes"], "method": "Plane-wave PAW DFT in our DFT code, with static nuclei, in a neutral periodic cell of 48 formula units, Al40Zn4Zr4N48. Structures were searched with the learned potential PET-MAD, which also proposed the steps, and relaxed on r²SCAN+rVV10's forces at the k-point (¼, ¼, ¼). Values in r²SCAN, PBEsol and LDA are each relaxed again in that functional, on its own lattice, and HSE06's are single points on the r²SCAN+rVV10 structures. Energies, gaps and charges are taken on four k-points that include Γ, after a search for lower electronic states, which also tries spin in the main method, and in the others if the gap is narrow. A gap is between the last filled and the first empty level there, a defect's included. The smooth cutoff is centred at 570 eV, or 510 eV in HSE06. The film is a bulk cell with no surfaces, whose plane is held at this strain from the same composition's stress-free wurtzite phase (positive is tensile). Its height is free. The cations are in one fixed quasi-random arrangement. Coordinations are Hoppe's effective ones, with their weighted bond lengths. The dopants' and vacancies' sites aren't searched again in the reversed state, so it can differ in energy. Uniform reversal is a climbing elastic band on which the columns of atoms along c are held in step. The atoms are otherwise free. A barrier is its top over the starting state. That top wasn't tested for a second unstable direction, so a lower way may lie beside it. The polarisation is half the charge that a reversal moves along c, by Berry phases. Those phases, and the images' and the reversed state's energies, are at (¼, ¼, ¼). The steepest slope is the field along c at which the band's own path would run downhill throughout. Nothing is relaxed in a field, so it only estimates the intrinsic coercive field. Real films switch by nuclei and moving walls, at lower fields. The free path holds no atoms, and its barrier depends on the cell's size. It was searched with PET-MAD, on which its way between the saddles rests. The other methods have only the saddle that is highest in the main one.", "known_errors": ["The checks against measurements give mean differences, for r²SCAN+rVV10 unless another method is named. Our marks were set beforehand. A value's is in brackets, and changes between compositions or stresses have to be within 50% of their size, with 80% going the right way.", "The polarisation, against the remanent one of AlScN, AlBN, AlYN, AlGdN, GaScN and ZnMgO films: 7% off on 15 values (mark 10%); the changes are 37% off; 6 of 6 go the right way. This met our marks.", "The steepest slope of a uniform reversal's energy against its polarisation, in stress-free cells, against alloy films' coercive fields: 4.0 times as large on 9 values (mark 50%). This missed our marks. In clamped AlScN it's 6 times. Films switch by nuclei and moving walls.", "That slope's relative changes, against those of coercive fields: the changes are 39% off; 12 of 14 go the right way. This met our marks.", "Barriers have no measured values. Other dopants weren't checked, nor the effects of vacancies.", "VASP's r²SCAN+rVV10 differs by 1% on 6 barriers (of 228 meV per formula unit on average).", "In undoped crystals, on 24 barriers (of 409 meV per formula unit on average), the differences from the RPA are 3% for r²SCAN+rVV10, 4% for r²SCAN, 8% for PBEsol, 4% for LDA and 2% for HSE06.", "The free path is searched twice, the second time harder, and the lower sound one is kept. ", "Our DFT code warns that the Berry phases' mesh is coarse, but 2×2×4 k-points changed 7 polarisations by 0.2% at most.", "Another quasi-random arrangement of the dopants changed 12 uniform barriers by 4% on average, and 19 meV per formula unit at most."], "starting_state": {"r²SCAN+rVV10": {"a_A": 3.228, "c_A": 4.936, "c_over_a": 1.529, "mean_u": 0.3922, "least_and_most_buckling_of_a_column_A": [0.29, 0.6], "volume_per_cation_site_A3": 22.27, "by_element": {"Al": {"coordination": 4.0, "bond_A": 1.912, "bader_charge_e": 2.5}, "Zn": {"coordination": 4.0, "bond_A": 2.059, "bader_charge_e": 1.09}, "Zr": {"coordination": 4.1, "bond_A": 2.074, "bader_charge_e": 2.31}, "N": {"coordination": 3.9, "bond_A": 1.931, "bader_charge_e": -2.36}}, "mean_stress_in_the_plane_GPa": 7.7}, "gap_eV": {"r²SCAN+rVV10": 2.64, "HSE06": 3.47}}, "uniform_reversal": {"by the layered hexagonal structure": {"motion": "Each buckled layer flattens, and buckles the other way.", "barrier_meV_per_formula_unit": {"r²SCAN+rVV10": 230.4, "r²SCAN": 237.4, "PBEsol": 197.8, "LDA": 199.7, "HSE06": 228.3}, "polarisation_uC_per_cm2": {"r²SCAN+rVV10": 114.9, "r²SCAN": 115.1, "PBEsol": 113.2, "LDA": 114.7}, "steepest_slope_as_a_field_there_and_back_MV_per_cm": {"r²SCAN+rVV10": [22.9, 23.2], "r²SCAN": [23.4, 23.8], "PBEsol": [19.9, 20.2], "LDA": [20.4, 20.8]}, "reversed_state's_energy_meV_per_formula_unit": {"r²SCAN+rVV10": -1.4, "r²SCAN": -1.1, "PBEsol": -1.6, "LDA": -2.2}, "r²SCAN+rVV10": {"anions'_mean_travel_against_the_cations_A": 1.057, "effective_charge_of_an_anion_over_that_travel_e": -3.02, "images": {"charge_switched_uC_per_cm2": [0.0, 8.2, 19.6, 35.8, 56.3, 81.8, 115.4, 147.5, 172.8, 193.6, 210.0, 221.6, 229.8], "energy_meV_per_formula_unit": [0.0, 12.6, 46.7, 97.4, 153.4, 204.3, 230.4, 206.2, 156.0, 98.9, 46.7, 11.5, -1.4], "largest_force_left_eV_per_A": 0.04}}, "top": {"r²SCAN+rVV10": {"a_A": 3.228, "c_A": 4.431, "c_over_a": 1.373, "mean_u": 0.4997, "least_and_most_buckling_of_a_column_A": [0.0, 0.04], "volume_per_cation_site_A3": 19.99, "by_element": {"Al": {"coordination": 3.8, "bond_A": 1.879, "bader_charge_e": 2.52}, "Zn": {"coordination": 3.9, "bond_A": 2.0, "bader_charge_e": 1.13}, "Zr": {"coordination": 4.4, "bond_A": 2.047, "bader_charge_e": 2.3}, "N": {"coordination": 3.8, "bond_A": 1.896, "bader_charge_e": -2.39}}, "mean_stress_in_the_plane_GPa": -15.8}, "gap_eV": {"r²SCAN+rVV10": 2.21, "HSE06": 2.95}}}}, "lowest_free_path_found": {"search": "PET-MAD relaxed 10 paths, towards 1 reversed state. The one that was kept, by its r²SCAN+rVV10 top, began as the route by the layered hexagonal structure, taken as a moving front. It has 14 high summits in PET-MAD, of which r²SCAN+rVV10 refined 1.", "barrier_meV_per_formula_unit": {"r²SCAN+rVV10": 74.4, "r²SCAN": 72.5, "PBEsol": 70.5, "LDA": 72.5, "HSE06": 72.5}, "r²SCAN+rVV10": {"barrier_eV_per_cell": 3.57, "barrier_over_the_lowest_uniform_one": 0.32, "columns_at_the_top": {"under a fifth of the way": 8, "on their way": 1, "over four fifths of the way": 15}}, "top": {"r²SCAN+rVV10": {"a_A": 3.228, "c_A": 4.946, "c_over_a": 1.532, "mean_u": 0.5353, "least_and_most_buckling_of_a_column_A": [-0.59, 0.6], "volume_per_cation_site_A3": 22.32, "by_element": {"Al": {"coordination": 3.9, "bond_A": 1.903, "bader_charge_e": 2.5}, "Zn": {"coordination": 3.9, "bond_A": 2.047, "bader_charge_e": 1.09}, "Zr": {"coordination": 4.1, "bond_A": 2.081, "bader_charge_e": 2.32}, "N": {"coordination": 3.8, "bond_A": 1.922, "bader_charge_e": -2.37}}, "mean_stress_in_the_plane_GPa": 5.2}, "gap_eV": {"r²SCAN+rVV10": 2.52, "HSE06": 3.34}}}, "changes": {"from": "AlN with Zn on 8.33% of the cation sites and Zr on 8.33% of the cation sites, as a (0001) film at 0% biaxial strain", "the barrier to uniform reversal by the layered hexagonal structure, in meV per formula unit": {"r²SCAN+rVV10": -127.6, "r²SCAN": -124.9, "PBEsol": -123.8, "LDA": -129.4, "HSE06": -125.3, "methods_agree_on_the_sign": "yes"}, "the barrier on the lowest free path found, in meV per formula unit": {"r²SCAN+rVV10": -12.8, "r²SCAN": -11.0, "PBEsol": -15.2, "LDA": -16.3, "HSE06": -11.7, "methods_agree_on_the_sign": "yes"}, "the polarisation that reverses by the layered hexagonal structure, in μC/cm²": {"r²SCAN+rVV10": -10.3, "r²SCAN": -9.9, "PBEsol": -10.8, "LDA": -11.1, "methods_agree_on_the_sign": "yes"}}, "r²SCAN+rVV10_structure_at_the_top_by_the_layered_hexagonal_structure": {"cell_A": [[9.684, 0.0, 0.0], [0.0, 11.182, 0.0], [0.0, 0.0, 8.861]], "fractional_positions": {"Al": "0.0022 0.9993 0.9709; 0.1662 0.2453 0.9723; 0.0007 0.1625 0.2214; 0.1661 0.4111 0.2105; 0.9961 0.9995 0.4749; 0.1610 0.2460 0.4736; 0.0005 0.1643 0.7244; 0.1616 0.4093 0.7374; 0.0022 0.5031 0.9611; 0.1649 0.7564 0.9512; 0.0036 0.6726 0.2217; 0.1660 0.9251 0.2292; 0.9995 0.5021 0.4867; 0.1626 0.7562 0.4930; 0.9999 0.6675 0.7243; 0.1664 0.9242 0.7166; 0.3309 0.0023 0.9713; 0.4985 0.2465 0.9650; 0.3320 0.1679 0.2275; 0.4984 0.4036 0.2147; 0.5060 0.2432 0.4791; 0.3313 0.1653 0.7172; 0.3346 0.4958 0.9652; 0.4976 0.7544 0.9466; 0.4978 0.9301 0.2230; 0.5006 0.7577 0.4985; 0.5001 0.9258 0.7231; 0.8343 0.2468 0.9590; 0.6651 0.1605 0.2142; 0.6702 0.9992 0.4745; 0.8323 0.2452 0.4874; 0.6673 0.1616 0.7306; 0.8367 0.4148 0.7246; 0.6640 0.4983 0.9508; 0.8372 0.7513 0.9589; 0.8356 0.9219 0.2156; 0.6693 0.4983 0.4959; 0.8370 0.7536 0.4877; 0.6697 0.6694 0.7235; 0.8334 0.9200 0.7302", "Zn": "0.3337 0.0032 0.4733; 0.5034 0.4074 0.7307; 0.3312 0.6677 0.7259; 0.6658 0.9978 0.9721", "Zr": "0.3265 0.6700 0.2176; 0.3356 0.4925 0.4915; 0.8372 0.4126 0.2230; 0.6666 0.6727 0.2231", "N": "0.0000 0.0021 0.2220; 0.1616 0.2485 0.2210; 0.9971 0.1649 0.4758; 0.1516 0.4095 0.4740; 0.9983 0.0017 0.7240; 0.1637 0.2473 0.7251; 0.9990 0.1660 0.9703; 0.1639 0.4142 0.9725; 0.0148 0.5098 0.2215; 0.1547 0.7628 0.2226; 0.0002 0.6658 0.4793; 0.1579 0.9173 0.4751; 0.0009 0.4999 0.7265; 0.1576 0.7575 0.7222; 0.0018 0.6669 0.9669; 0.1653 0.9182 0.9710; 0.3300 0.0048 0.2090; 0.5013 0.2415 0.2216; 0.3315 0.1798 0.4720; 0.5169 0.4082 0.4598; 0.3312 0.0024 0.7359; 0.5008 0.2370 0.7229; 0.3316 0.1700 0.9732; 0.5014 0.4150 0.9837; 0.3327 0.4853 0.2183; 0.4971 0.7680 0.2229; 0.3329 0.6763 0.4684; 0.5062 0.9169 0.4766; 0.3251 0.4917 0.7293; 0.5085 0.7555 0.7226; 0.3318 0.6654 0.9743; 0.4916 0.9143 0.9695; 0.6692 0.9985 0.2365; 0.8337 0.2366 0.2223; 0.6709 0.1655 0.4746; 0.8357 0.4157 0.4797; 0.6703 0.9995 0.7103; 0.8345 0.2500 0.7243; 0.6683 0.1739 0.9706; 0.8353 0.4171 0.9682; 0.6554 0.4940 0.2225; 0.8460 0.7571 0.2234; 0.6674 0.6661 0.4796; 0.8357 0.9147 0.4743; 0.6760 0.5038 0.7247; 0.8347 0.7510 0.7236; 0.6667 0.6669 0.9669; 0.8423 0.9124 0.9717"}}, "run_times": ["one route's r²SCAN+rVV10 relaxations and elastic bands in our DFT code, with starts and steps from PET-MAD (96 atoms): 712 s on 8 vCPUs (AMD EPYC 9755).", "a search for paths with PET-MAD, and its r²SCAN+rVV10 saddles in our DFT code, 2 runs (96 atoms): 2,217 to 7,413 s each on 16 vCPUs (AMD EPYC 9755, Intel Xeon 6975P-C).", "r²SCAN+rVV10 single points in our DFT code, with a search for lower electronic states and Bader charges (96 atoms): 339 s on 8 vCPUs (AMD EPYC 9755).", "the phases, bands and saddle relaxed again in r²SCAN, in our DFT code, with steps from PET-MAD (96 atoms): 475 s on 8 vCPUs (AMD EPYC 9755).", "r²SCAN single points in our DFT code, with a search for lower electronic states (96 atoms): 192 s on 8 vCPUs (AMD EPYC 9755).", "the phases, bands and saddle relaxed again in PBEsol, in our DFT code, with steps from PET-MAD (96 atoms): 290 s on 8 vCPUs (AMD EPYC 9755).", "PBEsol single points in our DFT code, with a search for lower electronic states (96 atoms): 46 s on 8 vCPUs (AMD EPYC 9755).", "the phases, bands and saddle relaxed again in LDA, in our DFT code, with steps from PET-MAD (96 atoms): 335 s on 8 vCPUs (AMD EPYC 9755).", "LDA single points in our DFT code, with a search for lower electronic states (96 atoms): 60 s on 8 vCPUs (AMD EPYC 9755).", "HSE06 single points in our DFT code, with a search for lower electronic states (96 atoms): 25 s on one H100.", "r²SCAN+rVV10 single points in our DFT code, with a search for lower electronic states and Berry phases (96 atoms): 502 s on 8 vCPUs (Intel Xeon 6975P-C).", "r²SCAN single points in our DFT code, with a search for lower electronic states and Berry phases (96 atoms): 486 s on 8 vCPUs (AMD EPYC 9755).", "PBEsol single points in our DFT code, with a search for lower electronic states and Berry phases (96 atoms): 120 s on 8 vCPUs (AMD EPYC 9755).", "LDA single points in our DFT code, with a search for lower electronic states and Berry phases (96 atoms): 83 s on 8 vCPUs (AMD EPYC 9755)."]}